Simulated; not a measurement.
{"material": "YIn on Ge(001)", "family": "metallic compounds on silicon and germanium", "design": {"semiconductor": "Ge", "face": "(001)", "contact": "YIn"}, "name": "YIn on Ge(001)", "semiconductor": "Ge", "semiconductor_face": "(001)", "contact": "YIn", "contact_structure": "relaxed from COD 1539397", "contact_space_group": "Pm-3m", "spin": "none, so any magnetic order is left out", "terminating_element": null, "segregated_element": null, "method": "Periodic cells of alternating semiconductor and contact, each with two interfaces and its own orientation of the contact, which takes the strain. The learned potential PET-MAD chose each cell's endings and arrangement. Our DFT code then relaxed all but the semiconductor's middle in r²SCAN (PAW, 480 eV). A barrier joins r²SCAN's Fermi level to the bulk's HSE06 band edges through the electrostatic potential in that middle, with spin–orbit coupling in the valence edge. It and the interface energy are means of the cell's two interfaces. The interface energy is against the bulk semiconductor and the strained contact, whose strain energy is the learned potential's, at the chemical potentials given, which are in the middle of any range that is left free, and against the pure element for any added atoms. That with no reservoir has each cell at the potentials that favour it least, of those that the two crystals allow. A relaxation has settled once its forces are under 0.12 eV/Å and the next step promises under 0.03 eV, or once they are under 0.35 eV/Å and two steps have gained under 0.03 eV.", "check_against_measurements": {"summary": "This method failed its comparison with measurements on such contacts. Against published barriers of 12 compound contacts on Si and Ge, half of them sputtered nitrides and most with one reading, it was 0.30 eV off (root mean square). The difference between two contacts was 0.36 eV off, which is worse than the 0.26 eV of predicting none, and had the right sign in only 7 of 18 pairs that differ by 0.2 eV or more. Three of the nitrides, including the worst miss, had an amorphous layer at the interface, which the calculation lacks, but it fails without them too. SiGe and interface energies are unchecked. So these values are this method's, and aren't known to be a real contact's.", "properties": {}}, "known_limit": "In the comparison with measurements, six of the seven contacts on Ge whose electron barriers were calculated under 0.35 eV measure 0.49 to 0.60 eV. So a low calculated electron barrier on Ge, or a high one for holes, is probably not a real contact's.", "notes": ["every interface is clean and at 0 K; the search lets the outer 3 to 4 Å of each crystal mix, which for a reactive metal can take up most or all of the contact, as that may be only 11 Å thick", "the search is short and can miss the lowest arrangement, and the barriers have no image lowering or band bending", "the k-mesh is shifted to leave out the zone's centre, so states at a band's very edge aren't sampled; a negative barrier means that the Fermi level lies in the band, and its size is rough", "VASP supplied the band edges' small steps from the k-mesh to the true extrema, and the spin–orbit shift"], "caution": "Some of these results are doubtful; see the notes after them.", "electron_barrier_eV": 0.35, "hole_barrier_eV": 0.3, "hse06_band_gap_eV": 0.65, "interface_energy_J_per_m2": -0.45, "interface_energy_with_no_reservoir_J_per_m2": 0.04, "values_are": "means over the cells", "cells_without_a_result": 0, "barrier_standard_error_eV": 0.08, "barrier_standard_error_is": "from the 0.14 eV by which such a contact's cells usually scatter", "chemical_potentials_against_the_elements_eV": {"Ge": 0.0, "Y": -0.62, "In": -0.62}, "cells": [{"contact_face": "(210)", "contact_strains_percent": [6.9, -4.4], "area_angstrom2": 64.4, "formula": "Ge73In13Y18", "electron_barrier_eV": 0.36, "hole_barrier_eV": 0.29, "interface_energy_J_per_m2": -0.67, "k_mesh": [4, 4, 1], "largest_force_eV_per_angstrom": 0.094, "relaxation_settled": true, "thickest_mixed_layer_angstrom": 2.9, "contact_atoms": 31, "contact_atoms_over_3.6_angstrom_from_the_semiconductors": 9, "structure_from_the_learned_potential": {"lattice_angstrom": [[8.027, 0.0, 0.0], [0.0, 8.027, 0.0], [-2.044, 1.67, 38.523]], "species": ["In", "In", "Y", "Y", "In", "In", "Ge", "Ge", "Y", "Y", "Y", "Y", "Ge", "Ge", "Y", "Y", "Ge", "Ge", "Ge", "Ge", "Ge", "Ge", "Ge", "Ge", "Ge", "Ge", "Ge", "Ge", "Ge", "Ge", "Ge", "Ge", "Ge", "Ge", "Ge", "Ge", "Ge", "Ge", "Ge", "Ge", "Ge", "Ge", "Ge", "Ge", "Ge", "Ge", "Ge", "Ge", "Ge", "Ge", "Ge", "Ge", "Ge", "Ge", "Ge", "Ge", "Ge", "Ge", "Ge", "Ge", "Ge", "Ge", "Ge", "Ge", "Ge", "Ge", "Ge", "Ge", "Ge", "Ge", "Ge", "Ge", "Ge", "Ge", "Ge", "Ge", "Ge", "Ge", "Ge", "Ge", "Ge", "Ge", "Y", "Y", "Y", "Y", "Ge", "Ge", "In", "Ge", "In", "In", "Y", "Y", "In", "In", "Y", "Y", "In", "In", "Y", "Y", "In", "In"], "cartesian_positions_angstrom": [[8.036, 0.828, -15.859], [4.009, 0.83, -15.856], [6.024, 6.412, -15.987], [2.009, 6.406, -15.986], [8.032, 3.725, -15.018], [4.015, 3.726, -15.017], [8.031, 7.191, -13.661], [4.014, 7.19, -13.662], [2.009, 1.415, -13.479], [6.024, 1.414, -13.486], [2.01, 5.276, -12.588], [6.024, 5.277, -12.594], [8.03, 3.105, -12.014], [4.019, 3.106, -12.017], [8.031, 8.146, -10.745], [4.018, 8.147, -10.745], [6.025, 2.338, -10.443], [2.012, 2.339, -10.443], [2.016, 6.142, -9.904], [6.028, 6.141, -9.907], [2.012, 4.081, -8.643], [6.025, 4.081, -8.643], [2.014, 0.114, -8.476], [6.027, 0.112, -8.477], [4.017, 3.984, -7.19], [8.03, 3.983, -7.19], [4.02, 0.021, -7.047], [8.033, 0.021, -7.047], [4.015, 5.97, -5.702], [4.014, 2.044, -5.669], [0.001, 5.97, -5.702], [0.001, 2.044, -5.669], [6.02, 2.007, -4.257], [6.02, 6.02, -4.257], [2.007, 2.007, -4.257], [2.007, 6.02, -4.257], [6.02, 4.013, -2.838], [6.02, 8.027, -2.838], [2.007, 4.013, -2.838], [2.007, 8.027, -2.838], [0.0, 0.0, -1.419], [0.0, 4.013, -1.419], [4.013, 0.0, -1.419], [4.013, 4.013, -1.419], [0.0, 2.007, 0.0], [0.0, 6.02, 0.0], [4.013, 2.007, 0.0], [4.013, 6.02, 0.0], [2.007, 6.02, 1.419], [2.007, 2.007, 1.419], [6.02, 6.02, 1.419], [6.02, 2.007, 1.419], [2.007, 8.027, 2.838], [2.007, 4.013, 2.838], [6.02, 8.027, 2.838], [6.02, 4.013, 2.838], [4.013, 4.013, 4.257], [4.013, 0.0, 4.257], [8.027, 4.013, 4.257], [8.027, 0.0, 4.257], [3.975, 6.014, 5.684], [4.01, 2.012, 5.685], [8.06, 6.013, 5.679], [8.017, 2.012, 5.681], [6.02, 5.994, 7.024], [6.016, 2.016, 7.11], [1.995, 2.022, 7.111], [1.998, 6.002, 7.193], [6.03, 7.97, 8.427], [6.02, 4.055, 8.507], [1.984, 0.048, 8.57], [1.984, 3.962, 8.639], [4.067, 0.048, 9.885], [7.956, 0.085, 9.945], [4.06, 3.943, 9.995], [7.951, 3.954, 10.035], [4.014, 6.08, 11.309], [7.986, 6.091, 11.342], [4.728, 1.919, 11.365], [7.276, 1.962, 11.452], [2.004, 6.103, 12.952], [5.968, 6.092, 13.013], [3.981, 3.877, 13.386], [8.001, 3.993, 13.564], [3.991, 0.211, 13.752], [7.989, 0.178, 13.816], [1.977, 2.205, 14.771], [5.987, 2.251, 14.903], [3.996, 5.701, 15.927], [8.005, 5.769, 16.068], [1.977, 0.037, 16.403], [5.986, 0.04, 16.421], [3.961, 2.656, 17.011], [8.013, 2.738, 16.997], [5.967, 4.782, 18.318], [1.996, 4.794, 18.317], [3.978, 7.374, 18.702], [7.995, 7.263, 18.598], [6.029, 1.611, 19.735], [1.924, 1.604, 19.759], [3.979, 3.994, 20.879], [7.992, 4.036, 20.892], [5.987, 6.467, 20.782], [1.968, 6.466, 20.783]]}, "structure_relaxed_in_r2scan": {"lattice_angstrom": [[8.027, 0.0, 0.0], [0.0, 8.027, 0.0], [-2.043, 1.708, 38.647]], "species": ["In", "In", "Y", "Y", "In", "In", "Ge", "Ge", "Y", "Y", "Y", "Y", "Ge", "Ge", "Y", "Y", "Ge", "Ge", "Ge", "Ge", "Ge", "Ge", "Ge", "Ge", "Ge", "Ge", "Ge", "Ge", "Ge", "Ge", "Ge", "Ge", "Ge", "Ge", "Ge", "Ge", "Ge", "Ge", "Ge", "Ge", "Ge", "Ge", "Ge", "Ge", "Ge", "Ge", "Ge", "Ge", "Ge", "Ge", "Ge", "Ge", "Ge", "Ge", "Ge", "Ge", "Ge", "Ge", "Ge", "Ge", "Ge", "Ge", "Ge", "Ge", "Ge", "Ge", "Ge", "Ge", "Ge", "Ge", "Ge", "Ge", "Ge", "Ge", "Ge", "Ge", "Ge", "Ge", "Ge", "Ge", "Ge", "Ge", "Y", "Y", "Y", "Y", "Ge", "Ge", "In", "Ge", "In", "In", "Y", "Y", "In", "In", "Y", "Y", "In", "In", "Y", "Y", "In", "In"], "cartesian_positions_angstrom": [[8.068, 0.822, -15.85], [3.978, 0.828, -15.85], [6.023, 6.388, -15.948], [2.014, 6.35, -15.953], [8.037, 3.766, -15.006], [4.01, 3.763, -15.008], [8.035, 7.214, -13.649], [4.011, 7.216, -13.648], [2.01, 1.481, -13.439], [6.023, 1.476, -13.471], [2.011, 5.274, -12.584], [6.021, 5.279, -12.586], [8.025, 3.114, -11.985], [4.018, 3.108, -11.976], [8.027, 8.096, -10.74], [4.016, 8.092, -10.738], [6.022, 2.295, -10.433], [2.006, 2.289, -10.421], [2.005, 6.139, -9.861], [6.028, 6.138, -9.862], [2.006, 4.043, -8.639], [6.02, 4.04, -8.641], [2.008, 0.129, -8.438], [6.02, 0.128, -8.439], [4.013, 3.973, -7.193], [8.026, 3.975, -7.193], [4.014, 0.022, -7.023], [8.026, 0.025, -7.024], [4.014, 5.965, -5.705], [4.014, 2.048, -5.663], [-0.0, 5.967, -5.706], [-0.0, 2.049, -5.663], [6.02, 2.007, -4.257], [6.02, 6.02, -4.257], [2.007, 2.007, -4.257], [2.007, 6.02, -4.257], [6.02, 4.013, -2.838], [6.02, 8.027, -2.838], [2.007, 4.013, -2.838], [2.007, 8.027, -2.838], [0.0, 0.0, -1.419], [0.0, 4.013, -1.419], [4.013, 0.0, -1.419], [4.013, 4.013, -1.419], [0.0, 2.007, 0.0], [0.0, 6.02, 0.0], [4.013, 2.007, 0.0], [4.013, 6.02, 0.0], [2.007, 6.02, 1.419], [2.007, 2.007, 1.419], [6.02, 6.02, 1.419], [6.02, 2.007, 1.419], [2.007, 8.027, 2.838], [2.007, 4.013, 2.838], [6.02, 8.027, 2.838], [6.02, 4.013, 2.838], [4.013, 4.013, 4.257], [4.013, 0.0, 4.257], [8.027, 4.013, 4.257], [8.027, 0.0, 4.257], [3.975, 6.015, 5.687], [4.018, 2.012, 5.684], [8.064, 6.013, 5.679], [8.023, 2.011, 5.673], [6.024, 5.998, 7.021], [6.027, 2.016, 7.103], [1.998, 2.02, 7.1], [1.999, 6.007, 7.197], [6.039, 7.974, 8.424], [6.029, 4.056, 8.496], [1.993, 0.054, 8.566], [1.994, 3.96, 8.623], [4.079, 0.043, 9.874], [7.96, 0.088, 9.941], [4.072, 3.946, 9.974], [7.957, 3.966, 10.022], [4.04, 6.068, 11.292], [7.983, 6.092, 11.357], [4.736, 1.927, 11.335], [7.295, 1.98, 11.417], [2.036, 6.108, 12.945], [5.949, 6.102, 13.037], [3.971, 3.878, 13.388], [8.012, 4.012, 13.57], [3.978, 0.243, 13.728], [8.015, 0.193, 13.778], [1.976, 2.201, 14.846], [5.986, 2.333, 15.002], [4.04, 5.673, 15.937], [8.012, 6.022, 15.827], [1.984, -0.062, 16.395], [6.013, 0.017, 16.411], [3.939, 2.638, 17.071], [8.036, 2.857, 17.04], [5.894, 4.701, 18.482], [2.069, 4.704, 18.512], [3.992, 7.318, 18.71], [7.989, 7.124, 18.6], [6.044, 1.598, 19.889], [1.912, 1.578, 19.918], [3.988, 4.027, 21.078], [7.984, 4.067, 20.964], [5.978, 6.518, 20.882], [1.985, 6.514, 20.878]]}}, {"contact_face": "(100)", "contact_strains_percent": [6.9, 6.9], "area_angstrom2": 64.4, "formula": "Ge60In16Y24", "electron_barrier_eV": 0.44, "hole_barrier_eV": 0.21, "interface_energy_J_per_m2": -0.43, "k_mesh": [4, 4, 1], "largest_force_eV_per_angstrom": 0.075, "relaxation_settled": true, "thickest_mixed_layer_angstrom": 2.4, "contact_atoms": 40, "contact_atoms_over_3.6_angstrom_from_the_semiconductors": 20, "structure_from_the_learned_potential": {"lattice_angstrom": [[8.027, 0.0, 0.0], [0.0, 8.027, 0.0], [0.022, 0.026, 37.687]], "species": ["In", "In", "In", "In", "Y", "Y", "Y", "Y", "Ge", "Ge", "Ge", "Ge", "Ge", "Ge", "Ge", "Ge", "Y", "Y", "Ge", "Ge", "Ge", "Ge", "Ge", "Ge", "Ge", "Ge", "Ge", "Ge", "Ge", "Ge", "Ge", "Ge", "Ge", "Ge", "Ge", "Ge", "Ge", "Ge", "Ge", "Ge", "Ge", "Ge", "Ge", "Ge", "Ge", "Ge", "Ge", "Ge", "Ge", "Ge", "Ge", "Ge", "Ge", "Ge", "Ge", "Ge", "Ge", "Ge", "Ge", "Ge", "Ge", "Ge", "Y", "Y", "Ge", "Ge", "Ge", "Ge", "Ge", "Ge", "Ge", "Ge", "Y", "Y", "Y", "Y", "In", "In", "In", "In", "Y", "Y", "Y", "Y", "In", "In", "In", "In", "Y", "Y", "Y", "Y", "In", "In", "In", "In", "Y", "Y", "Y", "Y"], "cartesian_positions_angstrom": [[8.002, 2.01, -13.774], [7.998, 6.024, -13.709], [3.985, 2.011, -13.709], [3.988, 6.024, -13.774], [1.933, 4.042, -11.757], [1.932, 8.012, -11.756], [5.946, 0.028, -11.757], [5.946, 3.999, -11.756], [7.923, 2.015, -10.896], [7.799, 6.029, -10.781], [3.785, 2.016, -10.781], [3.91, 6.028, -10.896], [8.331, 0.097, -9.351], [4.317, 4.11, -9.35], [8.326, 3.934, -9.354], [4.313, -0.079, -9.354], [6.021, 2.014, -8.483], [2.007, 6.027, -8.482], [7.355, 7.983, -7.026], [3.342, 3.97, -7.027], [3.355, 0.046, -7.026], [7.368, 4.059, -7.026], [4.022, 6.02, -5.73], [3.997, 2.011, -5.721], [-0.016, 6.024, -5.72], [0.008, 2.008, -5.729], [6.02, 2.007, -4.257], [6.02, 6.02, -4.257], [2.007, 2.007, -4.257], [2.007, 6.02, -4.257], [6.02, 4.013, -2.838], [6.02, 8.027, -2.838], [2.007, 4.013, -2.838], [2.007, 8.027, -2.838], [0.0, 0.0, -1.419], [0.0, 4.013, -1.419], [4.013, 0.0, -1.419], [4.013, 4.013, -1.419], [0.0, 2.007, 0.0], [0.0, 6.02, 0.0], [4.013, 2.007, 0.0], [4.013, 6.02, 0.0], [2.007, 6.02, 1.419], [2.007, 2.007, 1.419], [6.02, 6.02, 1.419], [6.02, 2.007, 1.419], [2.007, 8.027, 2.838], [2.007, 4.013, 2.838], [6.02, 8.027, 2.838], [6.02, 4.013, 2.838], [4.013, 4.013, 4.257], [4.013, 0.0, 4.257], [8.027, 4.013, 4.257], [8.027, 0.0, 4.257], [4.006, 6.012, 5.725], [4.008, 2.024, 5.72], [8.021, 6.038, 5.719], [8.019, 1.999, 5.726], [5.97, 2.681, 7.024], [2.041, 2.668, 7.023], [1.957, 6.695, 7.025], [6.054, 6.683, 7.024], [4.008, 0.007, 8.479], [8.021, 4.02, 8.478], [2.09, 5.726, 9.356], [6.103, 1.713, 9.355], [1.905, 1.702, 9.359], [5.918, 5.715, 9.359], [8.019, 6.255, 10.777], [8.017, 2.118, 10.896], [4.005, 2.242, 10.777], [4.003, 6.131, 10.896], [1.979, 4.093, 11.761], [6.03, 4.093, 11.766], [2.017, 0.08, 11.766], [5.992, 0.08, 11.761], [4.003, 2.033, 13.704], [8.017, 2.035, 13.771], [8.016, 6.046, 13.704], [4.003, 6.049, 13.771], [1.995, 4.037, 15.392], [1.997, 0.022, 15.395], [6.01, 4.035, 15.395], [6.008, 0.024, 15.392], [4.009, 6.046, 17.15], [4.004, 2.034, 17.156], [8.018, 6.048, 17.156], [8.022, 2.033, 17.15], [1.998, 4.046, 18.845], [1.999, 0.026, 18.846], [6.012, 4.04, 18.846], [6.011, 0.033, 18.845], [4.013, 6.05, 20.539], [4.006, 2.037, 20.532], [8.019, 6.05, 20.532], [8.027, 2.036, 20.539], [2.004, 4.05, 22.297], [2.005, 0.027, 22.296], [6.018, 4.041, 22.296], [6.018, 0.037, 22.297]]}, "structure_relaxed_in_r2scan": {"lattice_angstrom": [[8.027, 0.0, 0.0], [0.0, 8.027, 0.0], [0.019, 0.026, 37.639]], "species": ["In", "In", "In", "In", "Y", "Y", "Y", "Y", "Ge", "Ge", "Ge", "Ge", "Ge", "Ge", "Ge", "Ge", "Y", "Y", "Ge", "Ge", "Ge", "Ge", "Ge", "Ge", "Ge", "Ge", "Ge", "Ge", "Ge", "Ge", "Ge", "Ge", "Ge", "Ge", "Ge", "Ge", "Ge", "Ge", "Ge", "Ge", "Ge", "Ge", "Ge", "Ge", "Ge", "Ge", "Ge", "Ge", "Ge", "Ge", "Ge", "Ge", "Ge", "Ge", "Ge", "Ge", "Ge", "Ge", "Ge", "Ge", "Ge", "Ge", "Y", "Y", "Ge", "Ge", "Ge", "Ge", "Ge", "Ge", "Ge", "Ge", "Y", "Y", "Y", "Y", "In", "In", "In", "In", "Y", "Y", "Y", "Y", "In", "In", "In", "In", "Y", "Y", "Y", "Y", "In", "In", "In", "In", "Y", "Y", "Y", "Y"], "cartesian_positions_angstrom": [[8.01, 2.01, -13.743], [8.007, 6.025, -13.687], [3.994, 2.012, -13.687], [3.997, 6.024, -13.743], [1.954, 4.036, -11.756], [1.955, 8.014, -11.757], [5.968, 0.023, -11.756], [5.968, 4.001, -11.757], [7.924, 2.012, -10.851], [7.828, 6.026, -10.764], [3.815, 2.012, -10.764], [3.911, 6.025, -10.851], [8.377, 0.112, -9.315], [4.363, 4.125, -9.315], [8.373, 3.914, -9.316], [4.36, -0.1, -9.316], [6.004, 2.011, -8.438], [1.991, 6.024, -8.438], [7.307, 7.97, -7.014], [3.294, 3.957, -7.014], [3.288, 0.064, -7.013], [7.301, 4.077, -7.013], [4.024, 6.024, -5.743], [4.002, 2.009, -5.706], [-0.011, 6.023, -5.706], [0.011, 2.011, -5.743], [6.02, 2.007, -4.257], [6.02, 6.02, -4.257], [2.007, 2.007, -4.257], [2.007, 6.02, -4.257], [6.02, 4.013, -2.838], [6.02, 8.027, -2.838], [2.007, 4.013, -2.838], [2.007, 8.027, -2.838], [0.0, 0.0, -1.419], [0.0, 4.013, -1.419], [4.013, 0.0, -1.419], [4.013, 4.013, -1.419], [0.0, 2.007, 0.0], [0.0, 6.02, 0.0], [4.013, 2.007, 0.0], [4.013, 6.02, 0.0], [2.007, 6.02, 1.419], [2.007, 2.007, 1.419], [6.02, 6.02, 1.419], [6.02, 2.007, 1.419], [2.007, 8.027, 2.838], [2.007, 4.013, 2.838], [6.02, 8.027, 2.838], [6.02, 4.013, 2.838], [4.013, 4.013, 4.257], [4.013, 0.0, 4.257], [8.027, 4.013, 4.257], [8.027, 0.0, 4.257], [4.01, 6.01, 5.744], [4.01, 2.02, 5.707], [8.023, 6.033, 5.707], [8.023, 1.996, 5.744], [5.957, 2.732, 7.016], [2.062, 2.732, 7.017], [1.944, 6.746, 7.016], [6.076, 6.745, 7.017], [4.009, 0.023, 8.441], [8.023, 4.036, 8.441], [2.107, 5.678, 9.323], [6.12, 1.665, 9.323], [1.894, 1.662, 9.321], [5.907, 5.676, 9.321], [8.019, 6.224, 10.77], [8.021, 2.119, 10.858], [4.006, 2.211, 10.771], [4.008, 6.132, 10.858], [1.984, 4.074, 11.765], [6.029, 4.073, 11.765], [2.016, 0.059, 11.765], [5.997, 0.06, 11.765], [4.005, 2.03, 13.7], [8.019, 2.031, 13.755], [8.018, 6.043, 13.7], [4.006, 6.044, 13.755], [1.991, 4.042, 15.37], [2.007, 0.025, 15.369], [6.02, 4.038, 15.369], [6.004, 0.028, 15.37], [4.01, 6.048, 17.123], [4.002, 2.04, 17.122], [8.015, 6.054, 17.122], [8.023, 2.035, 17.123], [1.994, 4.049, 18.83], [2.002, 0.027, 18.83], [6.015, 4.04, 18.83], [6.008, 0.036, 18.83], [4.01, 6.047, 20.536], [4.002, 2.04, 20.538], [8.015, 6.053, 20.538], [8.024, 2.034, 20.536], [2.003, 4.054, 22.288], [2.006, 0.02, 22.288], [6.019, 4.033, 22.288], [6.016, 0.041, 22.288]]}}, {"contact_face": "(100)", "contact_strains_percent": [-4.4, -4.4], "area_angstrom2": 64.4, "formula": "Ge68In15Y21", "electron_barrier_eV": 0.25, "hole_barrier_eV": 0.41, "interface_energy_J_per_m2": -0.24, "rough_electron_barriers_at_the_semiconductors_upper_and_lower_faces_from_the_field_in_its_middle_eV": [0.41, 0.09], "k_mesh": [4, 4, 1], "largest_force_eV_per_angstrom": 0.041, "relaxation_settled": true, "thickest_mixed_layer_angstrom": 4.9, "contact_atoms": 36, "contact_atoms_over_3.6_angstrom_from_the_semiconductors": 11, "structure_from_the_learned_potential": {"lattice_angstrom": [[8.027, 0.0, 0.0], [0.0, 8.027, 0.0], [-1.962, -2.969, 38.785]], "species": ["Ge", "In", "In", "In", "In", "In", "Y", "Y", "Ge", "Ge", "Y", "Y", "Y", "Y", "Ge", "Ge", "Ge", "Ge", "Ge", "Ge", "Ge", "Ge", "Ge", "Ge", "Ge", "Ge", "Ge", "Ge", "Ge", "Ge", "Ge", "Ge", "Ge", "Ge", "Ge", "Ge", "Ge", "Ge", "Ge", "Ge", "Ge", "Ge", "Ge", "Ge", "Ge", "Ge", "Ge", "Ge", "Ge", "Ge", "Ge", "Ge", "Ge", "Ge", "Ge", "Ge", "Ge", "Ge", "Ge", "Ge", "Ge", "Ge", "Ge", "Ge", "Ge", "Ge", "Ge", "Ge", "Ge", "Ge", "Ge", "Ge", "Ge", "Ge", "Ge", "Ge", "Y", "Y", "Y", "Y", "Ge", "Ge", "Y", "Ge", "In", "In", "In", "In", "In", "Y", "Y", "Y", "Y", "Y", "In", "In", "In", "In", "In", "Y", "Y", "Y", "Y", "Y"], "cartesian_positions_angstrom": [[3.122, 4.201, -15.474], [5.047, 0.842, -14.98], [6.711, 6.298, -14.84], [1.216, 7.874, -14.901], [7.837, 2.535, -14.64], [5.264, 3.993, -13.704], [2.696, 2.139, -13.298], [2.841, 5.99, -13.206], [5.659, 1.74, -12.335], [5.684, 6.23, -12.194], [0.032, 8.046, -11.706], [7.989, 3.965, -11.535], [4.232, 3.976, -10.63], [4.157, 8.042, -10.525], [1.978, 5.997, -10.421], [1.97, 2.012, -10.394], [6.422, 2.003, -9.905], [6.538, 6.01, -9.844], [1.866, 4.015, -8.769], [1.853, 8.018, -8.756], [6.095, 3.998, -8.399], [6.123, 0.009, -8.411], [3.908, 4.01, -7.2], [3.924, 8.023, -7.198], [0.083, 4.023, -7.068], [0.089, 0.013, -7.049], [3.99, 6.018, -5.734], [3.99, 2.005, -5.735], [0.023, 6.025, -5.654], [0.023, 2.022, -5.653], [6.02, 2.007, -4.257], [6.02, 6.02, -4.257], [2.007, 2.007, -4.257], [2.007, 6.02, -4.257], [6.02, 4.013, -2.838], [6.02, 8.027, -2.838], [2.007, 4.013, -2.838], [2.007, 8.027, -2.838], [0.0, 0.0, -1.419], [0.0, 4.013, -1.419], [4.013, 0.0, -1.419], [4.013, 4.013, -1.419], [0.0, 2.007, 0.0], [0.0, 6.02, 0.0], [4.013, 2.007, 0.0], [4.013, 6.02, 0.0], [2.007, 6.02, 1.419], [2.007, 2.007, 1.419], [6.02, 6.02, 1.419], [6.02, 2.007, 1.419], [2.007, 8.027, 2.838], [2.007, 4.013, 2.838], [6.02, 8.027, 2.838], [6.02, 4.013, 2.838], [4.013, 4.013, 4.257], [4.013, 0.0, 4.257], [8.027, 4.013, 4.257], [8.027, 0.0, 4.257], [4.03, 6.017, 5.742], [4.046, 2.009, 5.639], [7.991, 6.02, 5.684], [8.007, 2.004, 5.679], [2.046, 2.008, 6.993], [1.949, 6.006, 7.107], [5.991, 2.017, 7.124], [6.056, 6.002, 7.228], [1.908, 3.954, 8.467], [1.903, 0.042, 8.445], [6.067, 0.048, 8.612], [6.106, 3.953, 8.659], [3.893, 3.968, 9.871], [3.862, -0.024, 9.894], [0.097, 0.737, 9.995], [0.14, 3.287, 10.082], [3.796, 5.917, 11.464], [3.785, 1.969, 11.534], [6.023, 3.845, 12.023], [6.038, 0.002, 11.875], [1.782, 7.927, 12.429], [1.846, 3.952, 12.811], [7.77, 1.914, 13.245], [7.602, 6.016, 13.21], [4.624, 5.988, 14.333], [4.208, 0.718, 14.183], [6.81, -0.034, 15.21], [7.376, 4.211, 15.297], [1.695, 6.267, 15.242], [4.369, 3.137, 15.294], [1.318, 1.602, 15.428], [5.325, 5.21, 17.799], [2.075, 3.958, 17.409], [6.857, 2.178, 17.663], [3.636, 0.4, 17.156], [0.252, 7.097, 17.895], [7.847, 4.446, 19.678], [4.282, 2.74, 19.663], [1.398, 1.486, 19.593], [5.798, 7.942, 19.664], [2.807, 6.257, 19.632], [5.246, 5.366, 21.5], [2.017, 3.741, 21.894], [6.863, 2.188, 21.828], [3.627, 0.51, 21.932], [0.372, 6.981, 21.674]]}, "structure_relaxed_in_r2scan": {"lattice_angstrom": [[8.027, 0.0, 0.0], [0.0, 8.027, 0.0], [-1.845, -2.972, 38.83]], "species": ["Ge", "In", "In", "In", "In", "In", "Y", "Y", "Ge", "Ge", "Y", "Y", "Y", "Y", "Ge", "Ge", "Ge", "Ge", "Ge", "Ge", "Ge", "Ge", "Ge", "Ge", "Ge", "Ge", "Ge", "Ge", "Ge", "Ge", "Ge", "Ge", "Ge", "Ge", "Ge", "Ge", "Ge", "Ge", "Ge", "Ge", "Ge", "Ge", "Ge", "Ge", "Ge", "Ge", "Ge", "Ge", "Ge", "Ge", "Ge", "Ge", "Ge", "Ge", "Ge", "Ge", "Ge", "Ge", "Ge", "Ge", "Ge", "Ge", "Ge", "Ge", "Ge", "Ge", "Ge", "Ge", "Ge", "Ge", "Ge", "Ge", "Ge", "Ge", "Ge", "Ge", "Y", "Y", "Y", "Y", "Ge", "Ge", "Y", "Ge", "In", "In", "In", "In", "In", "Y", "Y", "Y", "Y", "Y", "In", "In", "In", "In", "In", "Y", "Y", "Y", "Y", "Y"], "cartesian_positions_angstrom": [[2.825, 4.178, -15.508], [4.991, 0.813, -14.98], [6.562, 6.293, -14.942], [1.162, 7.855, -14.938], [7.946, 2.612, -14.743], [5.318, 3.916, -13.738], [2.747, 2.098, -13.319], [2.988, 6.052, -13.301], [5.751, 1.741, -12.238], [5.788, 6.165, -12.184], [0.108, 8.025, -11.678], [8.084, 3.909, -11.565], [4.322, 3.974, -10.681], [4.206, 8.007, -10.559], [2.062, 5.953, -10.548], [2.043, 2.003, -10.431], [6.526, 2.001, -9.838], [6.634, 6.017, -9.842], [1.876, 4.009, -8.776], [1.872, 7.978, -8.747], [6.061, 4.022, -8.378], [6.107, -0.002, -8.388], [3.881, 4.025, -7.177], [3.903, 8.027, -7.182], [0.07, 4.014, -7.065], [0.087, -0.006, -7.033], [3.979, 6.024, -5.727], [3.979, 2.011, -5.737], [0.024, 6.009, -5.645], [0.023, 2.013, -5.651], [6.02, 2.007, -4.257], [6.02, 6.02, -4.257], [2.007, 2.007, -4.257], [2.007, 6.02, -4.257], [6.02, 4.013, -2.838], [6.02, 8.027, -2.838], [2.007, 4.013, -2.838], [2.007, 8.027, -2.838], [0.0, 0.0, -1.419], [0.0, 4.013, -1.419], [4.013, 0.0, -1.419], [4.013, 4.013, -1.419], [0.0, 2.007, 0.0], [0.0, 6.02, 0.0], [4.013, 2.007, 0.0], [4.013, 6.02, 0.0], [2.007, 6.02, 1.419], [2.007, 2.007, 1.419], [6.02, 6.02, 1.419], [6.02, 2.007, 1.419], [2.007, 8.027, 2.838], [2.007, 4.013, 2.838], [6.02, 8.027, 2.838], [6.02, 4.013, 2.838], [4.013, 4.013, 4.257], [4.013, 0.0, 4.257], [8.027, 4.013, 4.257], [8.027, 0.0, 4.257], [4.029, 6.018, 5.744], [4.052, 2.007, 5.63], [7.998, 6.023, 5.675], [8.015, 1.999, 5.678], [2.056, 1.995, 6.994], [1.954, 5.996, 7.104], [6.0, 2.019, 7.114], [6.063, 6.013, 7.208], [1.951, 3.938, 8.453], [1.91, 0.032, 8.446], [6.072, 0.056, 8.604], [6.148, 3.963, 8.612], [3.964, 3.95, 9.851], [3.883, 0.016, 9.914], [0.086, 0.709, 9.971], [0.173, 3.29, 10.031], [3.793, 5.887, 11.458], [3.828, 2.035, 11.543], [6.159, 3.891, 11.999], [6.031, 0.031, 11.96], [1.78, 7.935, 12.403], [1.858, 3.947, 12.931], [7.728, 1.921, 13.42], [7.649, 6.065, 13.3], [4.682, 5.868, 14.339], [3.957, 0.545, 14.348], [6.578, 0.112, 15.335], [7.403, 4.258, 15.385], [1.796, 6.332, 15.273], [4.429, 3.025, 15.309], [1.287, 1.491, 15.557], [5.287, 5.258, 17.893], [2.083, 4.0, 17.423], [6.835, 2.243, 17.81], [3.649, 0.417, 17.296], [0.191, 7.107, 17.876], [7.901, 4.516, 19.708], [4.22, 2.739, 19.686], [1.407, 1.488, 19.634], [5.741, 7.924, 19.681], [2.773, 6.261, 19.663], [5.276, 5.349, 21.497], [2.006, 3.748, 21.926], [6.813, 2.233, 21.767], [3.61, 0.491, 22.039], [0.326, 7.035, 21.628]]}}], "notes_on_the_results": {"notes": ["at electron barriers under 0.28 eV the Fermi level is inside r²SCAN's own conduction band, whose electrons may hold the barrier up", "in all of its cells the two crystals have mixed, so the interface isn't abrupt: the barrier there is that of the mixed layer found, and not of the contact's own crystal and face, and the interface energy includes the heat of that reaction, as far as this thin cell and short search let it go", "the search could add or remove atoms at the chemical potentials given, as if from a reservoir, and the interface energy includes what that gained; had the two crystals been their only source, with pure elements left over, the same cells would give 0.04 J/m², or less if those elements reacted in turn"]}, "run_times": ["structure search with the learned potential PET-MAD, 6 runs (100 to 165 atoms): 444 to 861 s each on 16 vCPUs (AMD EPYC).", "r²SCAN relaxation in our DFT code, 3 runs (100 to 104 atoms): 82 to 159 s each on 16 vCPUs (AMD EPYC).", "r²SCAN single point in our DFT code (104 atoms): 755 s on 16 vCPUs (AMD EPYC).", "r²SCAN single point in our DFT code, 2 runs (100 to 104 atoms): 115 to 158 s each on 16 vCPUs (AMD EPYC)."]}